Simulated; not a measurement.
{"formula": "Hf3NiRh2Ga2Al", "space_group": "Amm2", "property": "optical response and colour of a metal", "method": {"name": "r²SCAN", "program": "dft", "known_error": "In our tests on 21 metals, its reflectance near 633 nm missed the measured one by 4 percentage points in the median, but by 19 to 28 in copper, TiN and AuAl₂, and in an earlier test by 38 in VN."}, "notes": ["The spectrum is that of independent particles, without local fields or spin–orbit coupling. The free electrons' damping isn't calculated, but taken as 0.1 eV. The transitions between bands are smeared by 0.1 eV, and their lifetimes, which would smooth peaks and dips, are left out.", "A reflectance is a flat surface's at normal incidence, and the colour is that of its mirror reflection in daylight. They and ε are means over polarisations. The film is free-standing and has that mean ε, and the sunlight is AM1.5G. The sphere is far smaller than the wavelength, and a value for a range is a mean over photon energy. The dip is the lowest clear local minimum from 390 to 750 nm, and its place is only rough.", "The lowest plasmon is taken as the first energy at which ε₁ rises through zero with an ε₂ under 2, or under 5 if that zero is sharp. The strongest peak of energy loss can lie far higher. Over 8 eV ε₁ often grazes zero, so the plasmon can be many eV wide, and another zero could have counted. Its energy hasn't been tested against measurement."], "structure": {"cell": {"a": 3.281, "b": 12.449, "c": 7.132}, "sites": [["Hf", "2a", 0, 0, 0], ["Hf", "4d", 0, 0.1994, 0.4104], ["Ni", "2a", 0, 0, 0.6086], ["Rh", "4e", 0.5, 0.1647, 0.1104], ["Ga", "4e", 0.5, 0.1296, 0.7344], ["Al", "2b", 0.5, 0, 0.354]], "relaxed_in": "r²SCAN", "starting_structure": "a calculated one from the Open Quantum Materials Database"}, "values": {"unscreened_plasma_energy_of_free_electrons_eV": 3.06, "least_unscreened_plasma_energy_over_polarisations_eV": 1.67, "polarisation_of_plasmon_and_onset": "along a", "lowest_plasmon_eV": 17.48, "interband_onset_eV": null, "reflectance_percent": {"450 nm": 54, "550 nm": 50, "633 nm": 51, "650 nm": 51}, "permittivity_at_633_nm": {"ε1": 8.0, "ε2": 22}, "dip_in_reflectance": {"wavelength_nm": 560, "reflectance_percent": 50}, "interband_ε2": {"0.5 eV": 27, "0.75 eV": 17, "1 eV": 18, "1.25 eV": 33, "1.5 eV": 31, "2 eV": 22, "3 eV": 17, "5 eV": 12}, "colour_CIELAB": {"L*": 77, "a*": 1, "b*": -2, "C*": 3}, "sunlight_absorbed_by_an_opaque_piece_percent": 46, "daylight_through_a_10_nm_film_percent": 20, "width_of_hyperbolic_range_eV": 0.16, "absorption_of_a_small_sphere_in_water_um2_per_um3": {"400 to 700 nm": 11, "700 to 1350 nm": 4.2}, "mean_interband_ε2_from_800_to_2500_nm": 24}, "ground_state": {"method": "r²SCAN", "program": "dft", "energy_above_hull_meV_per_atom": 22, "magnetic_order": "none"}, "notes_on_the_results": {"notes": ["The free electrons' plasma energy is 3.06 eV (4.7 along a, 1.8 along b and 1.7 along c). The plasmon is given for light polarised along a, where the crystal conducts best. That polarisation's ε₁ first rises through zero at 1.10 eV, but with an ε₂ of 15 that is too damped to count as a plasmon. The lowest zero that is sharp, or has little loss, is the plasmon at 17.48 eV.", "Up to 8 eV, the mean ε₂ of the transitions between bands has a local peak of 33 at 1.4 eV. For light polarised along a, the ε₂ of the transitions between bands is already over 1 at 0.3 eV, the lowest energy that is looked at, so no onset is given. A clear window, in which it stays under 1 just above the plasmon, is looked for only where the plasmon lies under 5 eV.", "At 633 nm, depending on the polarisation, it reflects 50% along a, 52% along b and 52% along c, a contrast of 3 points by the unrounded values.", "The absorption of a small sphere of it in water has no strong, clear peak between 0.5 and 5 eV, but rises to 44 μm² per μm³ by 5 eV. The sphere's plasmon needs ε₁ near −3.5 and a small ε₂.", "From 0.61 eV to 0.77 eV the crystal is hyperbolic: ε₁ is negative for one polarisation and positive for another, and in both larger in size than ε₂. The loss matters least at 0.66 eV, where ε is −40 + 30i along a, 22 + 16i along b and 18 + 17i along c. Its lower end is set by the positive ε₁, and just beyond it ε is 17 + 18i along b. Its upper end is set by the negative ε₁, and just beyond it ε is −26 + 26i along a."]}, "run_times": {"this_property": ["r²SCAN single point with independent-particle optics (9 atoms, 420 k-points, 210-point k-mesh for the optics, 156 bands, k·p interpolation between the k-points): 2.5 min on 4 vCPUs (AMD EPYC)."]}}